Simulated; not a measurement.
{"material": "amorphous SiO₂/largely crystalline HfO₂ with an oxide layer of 75% Ge and 25% Th", "family": "dipole layers between amorphous silica and largely crystalline hafnia", "design": {"dopant": "Ge", "codopant": "Th", "share": 25}, "added_cations_1e14_per_cm2": {"Ge": 5.44, "Th": 1.81}, "method": "Learned potentials made this structure. NEP89 quenched the two films, and PET-MAD relaxed them, and then, with every mass set to 25 u, melted the middle of the stack at 5000 K, held it at 3200 K for 4.5 ps, cooled it to 1400 K in 9 ps and then to 100 K, and relaxed it. r²SCAN at 500 eV (PAW, Γ point, dipole correction) then relaxed it for up to 12 steps, towards 0.12 eV/Å. Atoms tagged 0 stayed where the potentials put them, and those tagged 2 moved as one body. The undoped stacks' and crystalline oxides' values were calculated beforehand in the DFT code, with the same PAW files. A threshold shift is the vacuum step of a blank, which is the same stack with a layer of HfO₂, less this stack's.", "check_against_measurements": "This method missed its check: for six elements, differences between mean shifts were 0.32 V off, where 0.25 was allowed and predicting no change gives 0.44. That supports a large change's direction, and not its size. The other quantities are unchecked. No measured shift was compared for Ge. No measured shift was compared for Th.", "limits": "There is no silicon channel, gate metal or fixed charge, and the layer was put at the interface by hand. The potentials have no explicit long-range electrostatics. PET-MAD's energies favour large dipoles more than r²SCAN's do, so it probably exaggerates differences between layers. The slab's free faces can set its gap. The melt's height is fixed by an assumed volume for each oxide, which the added thickness mostly repeats.", "note": "This is one small glass. Its step scatters from glass to glass by 0.6 to 1.2 V, depending on the layer, so only the mean of many is a prediction. A state's shares are as the DFT code divides it among the atoms, and another division would give other shares.", "zero_of_the_shifts": "The blank only adds HfO₂ to HfO₂, which should shift nothing, yet its vacuum step lies 0.26 ± 0.05 V from that of the stack with no layer, for an unknown cause. So the zero of these shifts is unsure by about that much, and those from the blank were mostly more negative than the measured ones. This layer's mean shift is negative from the blank and positive from the stack with no layer, so the calculation doesn't show which way it moves a threshold.", "threshold_shift_of_all_cells_V": {"mean": -0.106, "standard_error": 0.07, "cells": 124, "mean_from_the_stack_with_no_layer": 0.166}, "r2SCAN": {"vacuum_step_hafnia_less_silica_eV": -1.188, "slab_gap_eV": 4.116, "highest_filled_state_shares": {"O": 0.95, "Si": 0.0, "Hf": 0.04, "Th": 0.0, "Ge": 0.0}, "lowest_empty_state_shares": {"O": 0.57, "Si": 0.03, "Hf": 0.14, "Th": 0.16, "Ge": 0.11}, "threshold_shift_V": 0.086, "largest_force_left_eV_per_angstrom": 0.073, "dopants": {"Ge": {"effective_coordination_number": 4.19, "oxygen_bond_angstrom": 1.777, "share_of_its_oxygens_on_Si": 0.26, "share_of_its_oxygens_on_Hf": 0.61}, "Th": {"effective_coordination_number": 3.99, "oxygen_bond_angstrom": 2.241, "share_of_its_oxygens_on_Si": 0.2, "share_of_its_oxygens_on_Hf": 0.7}}, "Si_O_Si_bridges": 44, "oxygens_on_one_Si": 9, "O_O_bonds": 0}, "structure_from_the_learned_potentials": {"cell_angstrom": [10.5, 10.5, 29.0], "elements": "O Si O Si O O Si Si O Si O Si O O O O Si O O O O Si Si O O O Si O O O O O Si O O O O Si O O O O Si O O Si Si Si O O O Si O O Si O O O O O O Si Si O O O O O Si Si Si Si O O O O O Hf O Hf O Hf O O O O Hf O O O Hf O O O Hf Hf O O O O O Hf O O O Hf O O O O O Hf Hf Hf Hf Hf Hf O O Hf O O O O Hf Hf O Hf O O Hf O Hf O O O O Hf Hf Hf O O O O O O O O Th Th Ge O O Ge O O Ge Ge O O Ge O O Ge O O O O", "tags": "110001111000001110101000011001101010100010010100000011001001111111111100121211121111221212211211111221221222122112122122212212122222111122121211111111111111111111111111", "positions_angstrom": [[2.881, 0.481, 12.772], [6.418, 2.402, 11.085], [5.775, 4.204, 5.418], [0.482, 7.724, 6.062], [7.397, 4.171, 7.428], [2.691, 3.765, 9.872], [4.185, 0.322, 11.811], [1.453, 7.65, 12.186], [6.361, 3.716, 12.022], [7.151, 4.893, 5.981], [1.87, 5.605, 8.297], [2.647, 4.184, 8.307], [4.549, 8.046, 6.319], [10.038, 4.964, 7.293], [6.768, 2.693, 9.514], [6.012, 5.973, 10.976], [5.858, 7.007, 9.774], [0.224, 9.252, 5.517], [7.304, 7.774, 9.722], [6.677, 8.81, 7.432], [5.004, 1.639, 11.333], [1.114, 0.074, 5.97], [10.056, 5.0, 5.662], [2.691, 8.866, 8.223], [0.391, 0.531, 7.338], [0.237, 4.213, 10.957], [1.769, 3.749, 11.218], [0.072, 7.45, 7.637], [1.223, 1.496, 5.189], [9.881, 6.147, 9.62], [0.133, 0.925, 13.42], [8.544, 4.627, 5.157], [3.184, 8.731, 9.803], [0.797, 4.043, 5.181], [1.548, 2.215, 11.637], [3.434, 2.932, 5.473], [7.182, 10.302, 9.816], [5.918, 7.465, 6.95], [4.088, 4.281, 7.572], [10.306, 6.548, 5.179], [3.811, 7.796, 17.775], [8.363, 1.619, 7.523], [0.286, 5.98, 8.318], [8.483, 5.289, 11.756], [2.669, 10.062, 6.023], [6.902, 5.241, 12.111], [9.507, 0.617, 8.145], [7.537, 9.067, 8.778], [5.611, 6.534, 8.243], [2.092, 7.518, 6.01], [8.942, 9.605, 8.25], [4.738, 3.371, 6.376], [7.694, 1.55, 11.646], [9.566, 1.067, 9.723], [7.131, 2.637, 7.913], [1.788, 3.089, 7.435], [0.183, 6.659, 12.031], [5.706, 2.26, 7.146], [6.842, 6.506, 6.014], [8.821, 9.269, 14.365], [3.631, 10.156, 10.442], [8.414, 0.441, 10.718], [2.569, 5.463, 13.848], [4.529, 7.87, 10.05], [2.364, 4.586, 12.418], [0.892, 8.908, 13.028], [5.129, 10.005, 12.882], [1.99, 8.088, 10.704], [1.634, 1.448, 13.035], [9.922, 5.588, 11.116], [1.808, 2.898, 5.797], [3.081, 8.616, 6.657], [9.519, 6.805, 15.458], [2.16, 9.01, 23.839], [2.449, 2.624, 19.676], [5.66, 9.008, 23.834], [5.663, 0.215, 20.218], [7.207, 1.81, 16.157], [8.163, 3.08, 19.354], [3.911, 2.611, 23.401], [0.451, 0.157, 18.214], [3.956, 1.223, 19.677], [1.104, 5.805, 17.876], [5.504, 2.667, 19.365], [3.913, 4.08, 22.01], [7.412, 4.079, 22.019], [5.779, 4.455, 15.019], [2.169, 6.567, 23.783], [5.077, 8.482, 15.201], [0.41, 4.083, 22.022], [7.409, 2.606, 23.405], [9.089, 8.13, 19.977], [2.244, 8.018, 19.686], [9.159, 6.566, 23.79], [4.001, 6.781, 19.646], [0.61, 1.488, 19.72], [1.102, 5.181, 14.658], [7.569, 3.387, 14.77], [2.151, 5.456, 20.152], [2.164, 3.759, 23.83], [7.414, 1.354, 21.819], [2.172, 9.354, 18.046], [3.918, 6.609, 21.824], [0.402, 1.357, 21.824], [4.142, 5.055, 18.325], [5.663, 5.198, 22.307], [0.408, 9.329, 22.025], [7.413, 6.607, 21.828], [4.01, 4.799, 14.237], [3.908, 9.328, 22.018], [9.158, 3.758, 23.838], [0.884, 6.95, 16.186], [0.532, 6.887, 19.657], [3.911, 7.86, 23.411], [2.222, 4.151, 18.4], [0.41, 7.862, 23.418], [9.16, 5.199, 22.314], [2.714, 2.996, 16.823], [5.661, 1.315, 23.771], [7.41, 7.859, 23.415], [3.909, 1.354, 21.819], [9.156, 0.402, 20.111], [7.412, 9.326, 22.02], [5.661, 6.564, 23.784], [9.172, 9.501, 18.48], [0.408, 2.611, 23.409], [9.404, 5.5, 19.943], [5.661, 10.442, 22.302], [0.412, 6.609, 21.833], [9.158, 9.01, 23.843], [2.158, 10.446, 22.307], [5.657, 3.757, 23.831], [7.365, 6.98, 19.675], [0.136, 8.089, 18.004], [5.012, 2.5, 14.987], [5.678, 5.358, 20.205], [2.158, 1.319, 23.775], [9.158, 10.446, 22.308], [7.246, 1.404, 19.703], [2.163, 5.199, 22.308], [7.339, 5.378, 18.399], [9.156, 1.316, 23.782], [2.141, 0.182, 20.221], [7.654, 0.604, 17.91], [6.723, 5.788, 13.634], [1.954, 2.396, 14.341], [3.54, 0.379, 15.377], [5.704, 6.201, 16.144], [9.846, 3.576, 15.027], [7.622, 7.766, 15.433], [5.83, 4.306, 18.616], [6.179, 3.514, 17.0], [9.172, 1.805, 15.966], [4.961, 10.169, 14.642], [6.513, 0.174, 15.262], [0.241, 3.318, 18.825], [3.362, 2.149, 15.448], [4.256, 7.241, 16.183], [5.66, 7.873, 19.764], [2.58, 6.96, 13.104], [9.147, 4.29, 18.63], [2.847, 6.446, 15.573], [1.761, 8.729, 16.225], [9.918, 9.819, 13.17], [9.087, 9.8, 11.635], [7.804, 8.224, 17.646], [9.383, 4.463, 16.908], [3.596, 0.221, 18.057]]}, "structure_after_r2SCAN": {"cell_angstrom": [10.5, 10.5, 29.0], "elements": "O Si O Si O O Si Si O Si O Si O O O O Si O O O O Si Si O O O Si O O O O O Si O O O O Si O O O O Si O O Si Si Si O O O Si O O Si O O O O O O Si Si O O O O O Si Si Si Si O O O O O Hf O Hf O Hf O O O O Hf O O O Hf O O O Hf Hf O O O O O Hf O O O Hf O O O O O Hf Hf Hf Hf Hf Hf O O Hf O O O O Hf Hf O Hf O O Hf O Hf O O O O Hf Hf Hf O O O O O O O O Th Th Ge O O Ge O O Ge Ge O O Ge O O Ge O O O O", "tags": "110001111000001110101000011001101010100010010100000011001001111111111100121211121111221212211211111221221222122112122122212212122222111122121211111111111111111111111111", "positions_angstrom": [[2.99, 0.278, 12.618], [6.488, 2.367, 11.081], [5.775, 4.204, 5.418], [0.482, 7.724, 6.062], [7.397, 4.171, 7.428], [2.784, 3.731, 9.834], [4.326, 0.227, 11.69], [1.568, 7.565, 12.185], [6.428, 3.678, 12.026], [7.151, 4.893, 5.981], [1.87, 5.605, 8.297], [2.647, 4.184, 8.307], [4.549, 8.046, 6.319], [10.038, 4.964, 7.293], [6.822, 2.692, 9.518], [6.113, 5.927, 10.952], [5.889, 6.975, 9.773], [0.224, 9.252, 5.517], [7.32, 7.766, 9.708], [6.677, 8.81, 7.432], [5.074, 1.61, 11.3], [1.114, 0.074, 5.97], [10.056, 5.0, 5.662], [2.691, 8.866, 8.223], [0.391, 0.531, 7.338], [0.357, 4.135, 10.965], [1.898, 3.664, 11.184], [0.072, 7.45, 7.637], [1.223, 1.496, 5.189], [9.932, 6.112, 9.644], [0.278, 0.855, 13.288], [8.544, 4.627, 5.157], [3.23, 8.693, 9.777], [0.797, 4.043, 5.181], [1.702, 2.114, 11.538], [3.434, 2.932, 5.473], [7.206, 10.285, 9.841], [5.918, 7.465, 6.95], [4.088, 4.281, 7.572], [10.306, 6.548, 5.179], [4.142, 7.609, 17.566], [8.363, 1.619, 7.523], [0.286, 5.98, 8.318], [8.591, 5.157, 11.683], [2.669, 10.062, 6.023], [7.022, 5.185, 12.056], [9.507, 0.617, 8.145], [7.537, 9.067, 8.778], [5.611, 6.534, 8.243], [2.092, 7.518, 6.01], [8.942, 9.605, 8.25], [4.738, 3.371, 6.376], [7.763, 1.518, 11.649], [9.593, 1.048, 9.723], [7.131, 2.637, 7.913], [1.788, 3.089, 7.435], [0.289, 6.571, 12.04], [5.706, 2.26, 7.146], [6.842, 6.506, 6.014], [8.988, 9.232, 14.37], [3.781, 10.128, 10.291], [8.468, 0.395, 10.726], [2.791, 5.332, 13.792], [4.534, 7.782, 10.074], [2.54, 4.482, 12.354], [0.997, 8.81, 13.036], [5.302, 9.886, 12.702], [2.046, 8.082, 10.708], [1.805, 1.3, 12.906], [10.038, 5.508, 11.114], [1.808, 2.898, 5.797], [3.081, 8.616, 6.657], [9.715, 6.707, 15.286], [2.522, 8.798, 23.596], [2.776, 2.404, 19.443], [6.022, 8.796, 23.592], [5.999, 0.003, 19.979], [7.467, 1.555, 15.946], [8.487, 2.847, 19.065], [4.273, 2.399, 23.158], [0.773, -0.054, 17.978], [4.291, 1.005, 19.432], [1.368, 5.589, 17.69], [5.838, 2.444, 19.135], [4.275, 3.868, 21.767], [7.774, 3.867, 21.776], [6.023, 4.228, 14.842], [2.531, 6.355, 23.54], [5.233, 8.222, 14.915], [0.772, 3.871, 21.779], [7.771, 2.394, 23.162], [9.448, 7.928, 19.795], [2.563, 7.801, 19.461], [9.521, 6.354, 23.547], [4.343, 6.575, 19.422], [0.954, 1.272, 19.48], [1.294, 5.008, 14.543], [7.808, 3.165, 14.56], [2.498, 5.244, 19.93], [2.526, 3.547, 23.588], [7.776, 1.142, 21.576], [2.497, 9.142, 17.822], [4.28, 6.396, 21.582], [0.764, 1.145, 21.581], [4.462, 4.839, 18.116], [6.025, 4.986, 22.064], [0.77, 9.117, 21.782], [7.775, 6.395, 21.585], [4.259, 4.649, 14.073], [4.27, 9.116, 21.775], [9.52, 3.546, 23.596], [1.08, 6.737, 16.013], [0.855, 6.688, 19.442], [4.273, 7.648, 23.168], [2.528, 3.959, 18.21], [0.772, 7.65, 23.175], [9.522, 4.986, 22.072], [3.029, 2.791, 16.65], [6.023, 1.102, 23.528], [7.772, 7.647, 23.172], [4.271, 1.142, 21.576], [9.499, 0.191, 19.881], [7.774, 9.114, 21.778], [6.023, 6.352, 23.541], [9.496, 9.289, 18.284], [0.77, 2.398, 23.166], [9.719, 5.286, 19.694], [6.023, 10.23, 22.059], [0.774, 6.397, 21.59], [9.52, 8.798, 23.6], [2.52, 10.234, 22.065], [6.019, 3.544, 23.588], [7.721, 6.764, 19.404], [0.427, 7.877, 17.787], [5.239, 2.276, 14.739], [6.042, 5.135, 19.962], [2.52, 1.106, 23.532], [9.52, 10.234, 22.066], [7.578, 1.187, 19.474], [2.525, 4.987, 22.066], [7.677, 5.138, 18.137], [9.518, 1.104, 23.539], [2.486, -0.039, 19.972], [7.955, 0.358, 17.69], [6.94, 5.724, 13.577], [2.176, 2.225, 14.202], [3.719, 0.168, 15.176], [5.944, 5.986, 16.001], [10.094, 3.303, 14.759], [7.798, 7.593, 15.313], [6.151, 4.087, 18.388], [6.442, 3.273, 16.767], [9.406, 1.542, 15.735], [5.138, 9.941, 14.47], [6.677, -0.106, 15.153], [0.56, 3.11, 18.614], [3.612, 1.938, 15.266], [4.491, 7.004, 15.98], [6.003, 7.637, 19.559], [2.716, 6.849, 13.051], [9.47, 4.077, 18.368], [3.068, 6.179, 15.45], [2.062, 8.474, 16.024], [10.04, 9.742, 13.138], [9.163, 9.746, 11.62], [8.087, 7.971, 17.541], [9.723, 4.234, 16.646], [3.929, 0.006, 17.81]]}, "run_times": ["melt and quench of 2 cells with the learned potential PET-MAD, 64 runs (168 atoms): 2,076 to 5,942 s each on 4 vCPUs (AMD EPYC, Intel Xeon).", "r²SCAN relaxation, 127 runs (168 atoms): 163 to 1,431 s each on 16 vCPUs (AMD EPYC, Intel Xeon).", "HSE06 single point, 4 runs (168 atoms): 518 to 877 s each on 16 vCPUs (AMD EPYC, Intel Xeon)."]}